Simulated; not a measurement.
{"formula": "Cu3Au4", "space_group": "C2/m", "property": "Mössbauer parameters", "of": {"nucleus": "197Au"}, "method": {"name": "r²SCAN", "program": "dft", "known_error": "Those of linear gold(I) were 11 to 38% too small, and those of square-planar gold(III) up to 1.9 mm/s off, most of all where the measured one is near zero."}, "notes": ["Spin–orbit coupling is left out, which can move the gradients at and beside Au. In our tests it moved some heavy elements' by next to nothing, and Bi's in Bi₂Se₃ by over half."], "caution": "The crystal's structure or ground state is in some doubt; see the notes after the results.", "values": {"sites": {"Au1": {"isomer_shift_mm_per_s": null, "quadrupole_splitting_mm_per_s": -0.45, "Vzz_1e21_V_per_m2": -4.13, "asymmetry": 0.48, "Vzz_axis": "along its bonds to Au and Cu"}, "Au2": {"isomer_shift_mm_per_s": null, "quadrupole_splitting_mm_per_s": -0.55, "Vzz_1e21_V_per_m2": -4.86, "asymmetry": 0.63, "Vzz_axis": "at 18° to its shortest bond (to Au)"}}}, "structure": {"cell": {"a": 7.116, "b": 4.721, "c": 7.305, "beta": 118.73}, "sites": [["Cu", "2a", 0, 0, 0], ["Cu", "4i", 0.1422, 0, 0.435], ["Au", "4i", 0.2771, 0, 0.8571], ["Au", "4i", 0.434, 0, 0.2951]], "relaxed_in": "r²SCAN", "starting_structure": "a calculated one from the Alexandria database"}, "ground_state": {"method": "r²SCAN", "program": "dft", "energy_above_hull_meV_per_atom": 78, "magnetic_order": "none"}, "notes_on_the_results": {"notes": ["The parameters are for atoms at rest. Velocities are for the γ ray of 77.3 keV. The splitting has the sign of eQVzz, for the ground level's tabulated quadrupole moment Q of +547 mb (Stone, IAEA, INDC(NDS)-0833, 2021). A site's number counts its element's sites in the structure's order.", "At Au1 the isomer shift comes out as +1.16 mm/s.", "At Au2 the isomer shift comes out as +1.26 mm/s.", "By Löwdin's projections in the DFT code, Au1's d orbitals hold 9.76 electrons, and dxy + dx²−y² − (dxz + dyz)/2 − dz² is +0.01, with z along the axis of Vzz; Au2's d orbitals hold 9.76 electrons, and dxy + dx²−y² − (dxz + dyz)/2 − dz² is +0.01, with z along the axis of Vzz. These counts move charge from anions to cations, so they compare only between sites with like neighbours, and to about 0.03 electron. A positive imbalance makes Vzz more positive, but uneven p orbitals, which aren't counted, often outweigh it.", "The isomer shift is against a source in Pt, from the density at the nucleus by a straight line that is fitted to the measured shifts of 12 sites. It misses those by nearly a fifth of their range, so the shift isn't given as a value.", "The remaining notes are on the crystal's structure and ground state.", "Another structure of this formula, one from Alexandria in space group I4/mmm, lies 55 meV per atom below the crystal."]}, "run_times": {"this_property": ["r²SCAN single point with electric field gradients (7 atoms, 3,971 k-points): 25 s on 16 vCPUs (Intel Xeon).", "r²SCAN single point with electric field gradients on a coarser k-mesh as a check (7 atoms, 2,025 k-points): 71 s on 4 vCPUs (Intel Xeon).", "r²SCAN single point (7 atoms, 1,008 k-points): 32 s on 16 vCPUs (Intel Xeon).", "Together these used 20 vCPU-minutes."]}}